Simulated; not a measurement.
{"formula": "Cr6AlSn", "space_group": "R-3", "property": "Mössbauer parameters", "of": {"nucleus": "119Sn"}, "method": {"name": "r²SCAN", "program": "dft", "known_error": "In our tests its isomer shifts missed 27 measured ones by 0.12 mm/s on average, and its splittings were typically a quarter off, and too large for tin(II)."}, "notes": ["The parameters are for atoms at rest. Velocities are for the γ ray of 23.87 keV. The splitting has the sign of eQVzz, for the excited level's tabulated quadrupole moment Q of −132 mb (Stone, IAEA, INDC(NDS)-0833, 2021).", "The hyperfine field rests on the calculated magnetic order, leaves out its orbital and dipolar parts, and isn't given as a value. At Sb in Pd₂MnSb it was 15% too large (Phys. Rev. C 13, OSTI 7362589).", "The isomer shift is against CaSnO₃ or SnO₂, from the density at the nucleus by a straight line that is fitted to the measured shifts of 27 sites. How well it ranks similar crystals hasn't been tested.", "Spin–orbit coupling is left out, which can move the gradients at and beside Sn. In our tests it moved some heavy elements' by next to nothing, and Bi's in Bi₂Se₃ by over half.", "The gradients are those of the magnetic state, whose order, uneven filling of the orbitals or slight distortion can give a site a gradient or an asymmetry that the structure's symmetry forbids.", "The remaining notes are on the crystal's structure and ground state.", "r²SCAN puts the magnetic metals Cr, Fe and Co too low in energy beside many of their compounds, so one that has been made can seem unstable, most of all where that element is among its competing phases. r²SCAN puts grey tin, the reference for Sn, about 0.1 eV per atom too far below white tin, the metal (against the real difference in Mehl et al., arXiv:2010.07168). So a metal's formation energy can be about 0.1 eV too high for each Sn atom, as our fit to measured intermetallics also finds, with a wide scatter. That changes its energy above the hull only where elemental Sn is a competing phase.", "r²SCAN can give a metal moments that are too large, or that the real one lacks, and can choose the wrong order.", "r²SCAN's large moments on Cr made several metals' volumes over 5% too large in our tests."], "structure": {"cell": {"a": 7.132, "c": 8.53}, "sites": [["Cr", "18f", 0.0077, 0.2725, 0.7503], ["Al", "3a", 0, 0, 0], ["Sn", "3b", 0, 0, 0.5]], "relaxed_in": "r²SCAN", "starting_structure": "a guess, made by putting other elements into a structure that a learned potential had relaxed, and scaling its cell"}, "values": {"sites": {"Sn": {"isomer_shift_mm_per_s": 1.51, "quadrupole_splitting_mm_per_s": -0.55, "Vzz_1e21_V_per_m2": 6.59, "asymmetry": 0, "Vzz_axis": "along c", "contact_hyperfine_field_T": null}}}, "ground_state": {"method": "r²SCAN", "program": "dft", "energy_above_hull_meV_per_atom": 163, "magnetic_order": "antiferromagnetic"}, "notes_on_the_results": {"notes": ["At Sn the calculation gives a contact hyperfine field of zero.", "By Löwdin's projections, Sn's valence shell holds 1.34 s and 3.37 p electrons, of which the p orbital along the axis of Vzz holds 1.09 electrons, and the two across it 1.14 each on average. These counts move charge from anions to cations, so they compare only between sites with like neighbours, and to about 0.03 electron. In our tests an imbalance of under 0.2 electron followed the gradient poorly. In a few test crystals an s electron was worth about +3.6 mm/s of shift, and a p electron −0.4.", "The remaining notes are on the crystal's structure and ground state.", "The crystal's relaxation began in space group Pm-3 with 8 atoms in the primitive cell, and didn't keep that symmetry."]}, "run_times": {"this_property": ["r²SCAN single point with electric field gradients, 2 runs (8 atoms, spin-polarised): 1.8 min (1,458 k-points) and 4.8 min (3,456 k-points) on 16 vCPUs (Intel Xeon).", "r²SCAN single point (8 atoms, 686 k-points, spin-polarised): 53 s on 16 vCPUs (Intel Xeon).", "Together these used 2.0 vCPU-hours."]}}